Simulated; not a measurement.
{"film": "amorphous SiO₂", "guest": "Os", "method": "Plane-wave PAW DFT in our DFT code, at Γ, in fixed periodic cells with one added atom of the guest. Many starts were proposed by a learned potential, and r²SCAN found every structure here, with a cutoff of 330 eV, coarse grids and a held total spin. Energies are single points at those structures, with a free spin and the program's search for lower electronic states, in r²SCAN, r²SCAN+rVV10 and PBEsol at 570 eV, and in HSE06 and DD-PBE0 at 510 eV. (The cutoffs are smooth, and the program's warnings quote their upper ends, 10% higher.) Another method may prefer another site, spin or path than r²SCAN's. DD-PBE0 is PBE0 with 1/ε∞ of exact exchange, here 0.47. A full shell with a wide gap was tested for a magnetic state only in r²SCAN. There is no spin–orbit coupling, and no thermal or zero-point term. A cell's highest filled and lowest empty Kohn–Sham levels are given where they lie at the guest, shifted for its images, which can put them outside the gap.", "cells": "The film is modelled by 6 periodic cells, with no surface, which were chosen from 12 for a low energy, a wide gap and few dangling bonds. First the learned potential PET-MAD-S 1.6 quenched them from the melt at a median rate of about 80 K/ps, with springs to keep hot anions from pairing. r²SCAN, in an earlier build of our DFT code, then aged each by keeping whichever of over 100 local disturbances lowered it, and r²SCAN+rVV10 relaxed it to zero stress. This record uses 4 of them.", "check_against_measurements": "We found no measured energy of solution or charge level to check these against. Ten ions' bonds in silica, two silicate glasses and As₂Se₃ were a mean of 3.7% from those in X-ray absorption, and mostly too long, which missed our mark of 3%. The measured ions have compensating charges nearby, which these lack, and six are in a glass of another composition.", "known_errors": "Cells scatter by a median 0.14 eV, and in 10 trials another seed's first search moved the stablest energy by a mean of 0.15 eV (each about 6% of a typical one), and at worst by 0.65 eV. In cells four times as large, 9 energies at charge +1 moved by a mean of 0.02 eV (about 1%), 16 at +2 by 0.10 eV (2%), and 10 at higher charges by 0.25 eV (5%), and at worst by 0.53 eV. About a tenth of charged sites have a potential that is centred away from the guest, and can be further off. VASP's r²SCAN, at the same structures, differed from 21 energies of solution by a mean of 0.04 eV (1.5%). A search twice as hard found a site over 0.1 eV lower for 16 of 81 charges, and ended that much higher for 3. Real films have rarer and deeper sites, and other defects, than a few small cells do, and their density may differ.", "film_alone": {"atoms_in_a_cell": {"O": 72, "Si": 36}, "density_g_per_cm3": 2.24, "r²SCAN_permittivity_at_Γ_as_a_median_of_three_cells": {"static": 3.82, "optical": 2.14}, "gap_at_Γ_eV": {"r²SCAN": 6.39, "r²SCAN+rVV10": 6.27, "PBEsol": 5.66, "HSE06": 7.5, "DD-PBE0": 10.58}}, "definitions": "An energy of solution is that of moving one atom from its own crystal (hcp Os, relaxed in each semilocal method on a dense mesh), or from the vacuum, to the lowest site found in a cell. Any electrons go to or from the middle of that method's gap. A real contact sets another Fermi level, and each eV higher adds the charge × 1 eV, so a negative energy needn't mean that the metal dissolves. A charge is the whole cell's, and needn't be the guest's oxidation state. Its images are corrected by Kumagai and Oba's scheme. Charges from −1 to +3 were tried. A learned potential relaxed over 100 starts in a cell, in its voids and its bonds, and at each charge r²SCAN relaxed the lowest few and some others. The guest replaces no atom, so a slow reaction with the film could end lower. A charge has values only if r²SCAN leaves no loose electron, hole or spin in the film in at least half of the cells, though the film's own bonds may take up or give a pair of electrons. A level under 0 or over the gap lies in a band. Two of the film's atoms count as bonded up to 0.33 Å over their covalent radii's sum, unless both are Si, Ge, B or P and they share two or more N, O or C neighbours. A bond is listed as broken or made only if their distance also changes by over 0.5 Å, and a metal's contacts with metals, Si or Ge aren't listed.", "stablest_charge_at_mid-gap": {"r²SCAN": "0", "r²SCAN+rVV10": "0", "PBEsol": "0", "HSE06": "0", "DD-PBE0": "+1"}, "its_mean_energy_of_solution_eV": {"from_its_crystal": {"r²SCAN": 5.76, "r²SCAN+rVV10": 5.84, "PBEsol": 6.16}, "from_the_free_atom": {"r²SCAN": -2.32, "r²SCAN+rVV10": -2.72, "PBEsol": -3.3, "HSE06": -1.69, "DD-PBE0": -1.5}}, "references'_moments_μB": {"the_free_atom": 4.0}, "mean_charge_levels_over_the_valence_edge_eV": {"r²SCAN": {"+3/+2": -0.32, "+2/+1": 1.27, "+1/0": 2.53, "0/−1": 4.3}, "r²SCAN+rVV10": {"+3/+2": -0.33, "+2/+1": 1.3, "+1/0": 2.53, "0/−1": 4.28}, "PBEsol": {"+3/+2": -0.36, "+2/+1": 1.09, "+1/0": 1.99, "0/−1": 3.75}, "HSE06": {"+3/+2": 0.58, "+2/+1": 2.22, "+1/0": 3.5, "0/−1": 5.2}, "DD-PBE0": {"+3/+2": 2.3, "+2/+1": 4.24, "+1/0": 5.64, "0/−1": 7.29}}, "methods_agree_on": {"the_stablest_charge": false, "the_sign_from_its_crystal": true, "the_sign_from_the_free_atom": true}, "by_charge": {"−1": {"mean_from_its_crystal_eV": {"r²SCAN": 6.87, "r²SCAN+rVV10": 6.99, "PBEsol": 7.09}, "mean_from_the_free_atom_eV": {"r²SCAN": -1.22, "r²SCAN+rVV10": -1.58, "PBEsol": -2.38, "HSE06": -0.24, "DD-PBE0": 0.85}, "r²SCAN_lowest_sites": {"cell 1": {"from_its_crystal_eV": 7.16, "charge_correction_in_that_eV": 0.45, "film's_bonds_changed": {"broken": {"Si–O": 2}}, "neighbours_Å": "O 1.95, O 2.06, Si 2.27, Si 2.29", "guest's_Bader_charge_e": -0.54, "cell's_moment_μB": 1.0, "guest's_Hirshfeld_moment_μB": 0.83, "highest_filled_level": {"over_the_film's_valence_edge_eV": 4.82, "share_on_the_guest": 0.62}, "lowest_empty_level": {"over_the_film's_valence_edge_eV": 6.3, "share_on_the_guest": 0.7}, "atoms_within_3.6_Å_of_the_guest_xyz": "O -1.46 1.16 -0.54; O 1.65 -0.96 0.80; Si 1.43 1.76 0.07; Si 0.37 -1.84 -1.31; O -1.55 -0.79 2.35; O 0.79 2.54 1.37; Si 2.99 -0.37 0.18; Si -3.00 0.79 -0.64; O -1.10 -2.64 -1.45; O 2.98 1.27 0.35; O 1.10 -1.55 -2.76; O -3.39 -0.37 0.43; O 1.47 2.93 -1.05; O 1.35 -3.08 -0.75; Si -2.82 -1.39 1.53"}, "cell 2": {"from_its_crystal_eV": 7.37, "charge_correction_in_that_eV": 0.38, "film's_bonds_changed": {"broken": {"Si–O": 1}}, "neighbours_Å": "O 1.92, Si 2.21, O 2.33, Si 2.34, O 2.60", "guest's_Bader_charge_e": -0.57, "cell's_moment_μB": 1.0, "guest's_Hirshfeld_moment_μB": 0.87, "highest_filled_level": {"over_the_film's_valence_edge_eV": 4.7, "share_on_the_guest": 0.68}, "lowest_empty_level": {"over_the_film's_valence_edge_eV": 6.26, "share_on_the_guest": 0.76}, "atoms_within_3.6_Å_of_the_guest_xyz": "O -1.04 -1.39 -0.82; Si -1.74 1.37 -0.10; O 1.57 1.71 0.13; Si 1.68 0.88 -1.37; O 1.92 -0.78 -1.56; O -1.43 2.57 -1.25; O 0.89 1.71 -2.57; O -3.18 0.69 -0.59; O -2.25 2.06 1.35; O 1.09 -0.69 3.12; Si -1.22 -2.54 -1.88"}, "cell 3": {"from_its_crystal_eV": 6.21, "charge_correction_in_that_eV": 0.4, "film's_bonds_changed": {"broken": {"Si–O": 2}}, "neighbours_Å": "O 1.97, O 2.00, Si 2.27, Si 2.28", "guest's_Bader_charge_e": -0.53, "cell's_moment_μB": 1.0, "guest's_Hirshfeld_moment_μB": 0.77, "highest_filled_level": {"over_the_film's_valence_edge_eV": 4.65, "share_on_the_guest": 0.63}, "lowest_empty_level": {"over_the_film's_valence_edge_eV": 5.57, "share_on_the_guest": 0.66}, "atoms_within_3.6_Å_of_the_guest_xyz": "O 1.03 0.36 -1.63; O -1.50 -0.15 1.31; Si 0.54 -1.90 1.11; Si 1.28 1.28 1.39; O -1.77 2.43 0.18; O 0.18 2.34 2.05; O 0.00 -3.19 0.21; Si 2.45 -0.23 -2.08; O -3.12 0.37 -0.96; O 2.14 -2.02 1.56; O 2.01 0.46 2.62; O -0.12 -2.24 2.60; O 2.51 2.23 0.82; Si -2.26 0.25 2.62; Si -1.36 2.73 1.73; Si -2.80 1.98 -0.95"}, "cell 4": {"from_its_crystal_eV": 6.74, "charge_correction_in_that_eV": 0.4, "film's_bonds_changed": {"broken": {"Si–O": 2}}, "neighbours_Å": "O 1.90, O 2.06, Si 2.30, Si 2.34", "guest's_Bader_charge_e": -0.33, "cell's_moment_μB": 1.0, "guest's_Hirshfeld_moment_μB": 0.78, "highest_filled_level": {"over_the_film's_valence_edge_eV": 4.34, "share_on_the_guest": 0.67}, "lowest_empty_level": {"over_the_film's_valence_edge_eV": 5.57, "share_on_the_guest": 0.66}, "atoms_within_3.6_Å_of_the_guest_xyz": "O 0.92 -1.45 -0.81; O -1.19 0.14 1.68; Si -2.11 0.61 -0.68; Si 1.03 1.30 -1.65; Si -1.38 -1.38 2.12; O 0.12 -1.96 2.45; O -1.84 -2.37 0.92; O -3.18 -0.66 -0.58; O 2.62 -1.13 1.65; O 0.20 1.22 -3.10; O 1.22 2.86 -1.22; Si 1.38 -2.24 -2.11; O -2.87 1.78 0.19; O -2.32 1.10 -2.23; O 2.61 0.99 -2.09; Si 1.57 -1.40 2.84"}}}, "0": {"mean_from_its_crystal_eV": {"r²SCAN": 5.76, "r²SCAN+rVV10": 5.84, "PBEsol": 6.16}, "mean_from_the_free_atom_eV": {"r²SCAN": -2.32, "r²SCAN+rVV10": -2.72, "PBEsol": -3.3, "HSE06": -1.69, "DD-PBE0": -1.15}, "r²SCAN_lowest_sites": {"cell 1": {"from_its_crystal_eV": 5.94, "film's_bonds_changed": {"broken": {"Si–O": 2}}, "neighbours_Å": "O 1.89, O 1.92, Si 2.34, Si 2.36", "guest's_Bader_charge_e": -0.06, "cell's_moment_μB": 2.0, "guest's_Hirshfeld_moment_μB": 1.47, "highest_filled_level": {"over_the_film's_valence_edge_eV": 2.47, "share_on_the_guest": 0.57}, "lowest_empty_level": {"over_the_film's_valence_edge_eV": 4.13, "share_on_the_guest": 0.61}, "atoms_within_3.6_Å_of_the_guest_xyz": "O -1.48 1.00 -0.62; O 1.60 -0.75 0.73; Si 1.39 1.88 -0.08; Si 0.31 -1.82 -1.48; O -1.63 -0.70 2.18; O 0.68 2.49 1.24; Si 3.00 -0.25 0.03; O -1.16 -2.57 -1.59; O 2.94 1.39 0.16; Si -3.07 0.80 -0.75; O 1.30 -2.97 -0.82; O 1.04 -1.46 -2.89; O 1.30 3.00 -1.22; Si -2.91 -1.33 1.41; O -3.53 -0.31 0.33; O 3.17 -0.57 -1.55"}, "cell 2": {"from_its_crystal_eV": 6.02, "film's_bonds_changed": {"broken": {"Si–O": 1}}, "neighbours_Å": "O 1.93, O 2.22, Si 2.23", "guest's_Bader_charge_e": 0.02, "cell's_moment_μB": 2.0, "guest's_Hirshfeld_moment_μB": 1.8, "highest_filled_level": {"over_the_film's_valence_edge_eV": 3.22, "share_on_the_guest": 0.65}, "lowest_empty_level": {"over_the_film's_valence_edge_eV": 4.44, "share_on_the_guest": 0.82}, "atoms_within_3.6_Å_of_the_guest_xyz": "O -1.73 -0.01 0.85; O 1.97 0.45 -0.92; Si -1.11 -0.60 -1.84; Si 2.64 1.60 0.09; O -1.00 0.65 -2.94; Si -2.11 -0.42 2.34; O 2.73 0.82 1.50; O -0.69 -0.58 3.12; O 1.62 2.83 0.07; O -2.72 -0.81 -1.63; Si 2.37 -0.41 -2.29; O -0.65 -2.01 -2.56; O 1.42 -2.06 2.35; O -0.92 3.44 -0.37"}, "cell 3": {"from_its_crystal_eV": 5.14, "film's_bonds_changed": {"broken": {"Si–O": 2}}, "neighbours_Å": "O 1.90, O 1.91, Si 2.35, Si 2.35", "guest's_Bader_charge_e": -0.05, "cell's_moment_μB": 2.0, "guest's_Hirshfeld_moment_μB": 1.45, "highest_filled_level": {"over_the_film's_valence_edge_eV": 2.1, "share_on_the_guest": 0.55}, "lowest_empty_level": {"over_the_film's_valence_edge_eV": 3.99, "share_on_the_guest": 0.63}, "atoms_within_3.6_Å_of_the_guest_xyz": "O 1.12 0.27 -1.51; O -1.37 -0.18 1.32; Si 1.33 1.35 1.39; Si 0.57 -2.02 1.06; O -1.66 2.32 0.10; O 0.21 2.37 2.02; O 0.00 -3.20 0.08; O -3.05 0.33 -1.00; O 2.01 0.43 2.54; O 2.16 -2.02 1.42; Si 2.51 -0.30 -2.14; O -0.08 -2.30 2.53; Si -2.23 0.25 2.60; Si -1.34 2.73 1.64; O 2.55 2.23 0.75; Si -2.75 1.94 -1.03"}, "cell 4": {"from_its_crystal_eV": 5.96, "film's_bonds_changed": {"broken": {"Si–O": 2}}, "neighbours_Å": "O 1.85, O 1.94, Si 2.38, Si 2.42", "guest's_Bader_charge_e": 0.08, "cell's_moment_μB": 2.0, "guest's_Hirshfeld_moment_μB": 1.47, "highest_filled_level": {"over_the_film's_valence_edge_eV": 2.01, "share_on_the_guest": 0.57}, "lowest_empty_level": {"over_the_film's_valence_edge_eV": 3.71, "share_on_the_guest": 0.64}, "atoms_within_3.6_Å_of_the_guest_xyz": "O 0.89 -1.29 -0.98; O -0.98 0.20 1.66; Si -2.19 0.62 -0.71; Si 1.16 1.38 -1.62; Si -1.25 -1.35 2.15; O -1.73 -2.26 0.89; O 0.23 -1.93 2.47; O 0.27 1.18 -2.99; O -3.19 -0.66 -0.58; O -2.82 1.79 0.20; O 2.71 -1.14 1.63; O 1.27 2.91 -1.14; O -2.28 1.08 -2.25; Si 1.47 -2.19 -2.17; O 2.72 1.04 -2.02; Si -2.81 -2.20 -0.30"}}}, "+1": {"mean_from_its_crystal_eV": {"r²SCAN": 6.43, "r²SCAN+rVV10": 6.44, "PBEsol": 7.01}, "mean_from_the_free_atom_eV": {"r²SCAN": -1.66, "r²SCAN+rVV10": -2.12, "PBEsol": -2.46, "HSE06": -1.44, "DD-PBE0": -1.5}, "r²SCAN_lowest_sites": {"cell 1": {"from_its_crystal_eV": 6.54, "charge_correction_in_that_eV": 0.41, "film's_bonds_changed": {"broken": {"Si–O": 1}}, "neighbours_Å": "O 1.83, O 2.17, Si 2.37, O 2.57", "guest's_Bader_charge_e": 0.58, "cell's_moment_μB": 3.0, "guest's_Hirshfeld_moment_μB": 2.43, "highest_filled_level": {"over_the_film's_valence_edge_eV": 0.54, "share_on_the_guest": 0.83}, "lowest_empty_level": {"over_the_film's_valence_edge_eV": 2.33, "share_on_the_guest": 0.68}, "atoms_within_3.6_Å_of_the_guest_xyz": "O 0.51 -1.24 -1.26; O -0.93 1.40 1.37; Si 0.04 1.66 -1.69; O 0.18 -2.01 1.60; Si -1.91 2.22 0.23; O 2.05 -0.39 2.18; O -2.84 1.01 -0.30; O -0.94 2.77 -0.95; Si -0.05 -2.73 -1.67; Si 0.86 -1.26 2.87; O -0.53 1.15 -3.10; O -0.29 -0.27 3.38; Si -1.00 1.14 3.06; O 1.46 2.32 -2.06; O -0.84 -3.34 -0.40; Si -0.80 -3.26 1.21"}, "cell 2": {"from_its_crystal_eV": 6.47, "charge_correction_in_that_eV": 0.4, "film's_bonds_changed": {"broken": {"Si–O": 1}}, "neighbours_Å": "O 1.83, O 2.14, Si 2.35", "guest's_Bader_charge_e": 0.56, "cell's_moment_μB": 3.0, "guest's_Hirshfeld_moment_μB": 2.46, "highest_filled_level": {"over_the_film's_valence_edge_eV": 0.58, "share_on_the_guest": 0.84}, "lowest_empty_level": {"over_the_film's_valence_edge_eV": 2.23, "share_on_the_guest": 0.66}, "atoms_within_3.6_Å_of_the_guest_xyz": "O -1.63 0.00 0.84; O 1.86 0.43 -0.97; Si -1.20 -0.61 -1.93; Si 2.60 1.61 0.03; O 2.66 0.79 1.42; O -0.99 0.68 -2.90; O 1.54 2.79 0.03; Si -2.14 -0.44 2.34; O -0.73 -0.58 3.12; O -0.66 -2.00 -2.56; O -2.78 -0.79 -1.63; Si 2.35 -0.43 -2.35; O 1.36 -2.05 2.30"}, "cell 3": {"from_its_crystal_eV": 6.04, "charge_correction_in_that_eV": 0.38, "film's_bonds_changed": {"broken": {"Si–O": 1}}, "neighbours_Å": "O 1.94, O 2.14, O 2.18, O 2.23, Si 2.33", "guest's_Bader_charge_e": 0.49, "cell's_moment_μB": 1.0, "guest's_Hirshfeld_moment_μB": 0.75, "highest_filled_level": {"over_the_film's_valence_edge_eV": 1.76, "share_on_the_guest": 0.73}, "lowest_empty_level": {"over_the_film's_valence_edge_eV": 2.92, "share_on_the_guest": 0.67}, "atoms_within_3.6_Å_of_the_guest_xyz": "O -1.17 1.05 -1.14; O -1.90 0.09 1.00; O 1.88 0.26 -1.07; O 0.64 -1.97 0.84; Si 0.52 2.09 0.88; Si -2.58 0.74 -0.40; O -1.26 -1.81 -2.13; O 1.79 2.64 -0.02; Si -0.54 -2.49 1.95; O 0.97 1.92 2.43; Si 2.40 -1.08 -1.91; Si 2.30 1.88 -1.34; O -0.91 -1.26 2.93; Si -1.99 -0.08 2.65; O -0.64 3.21 0.64; Si 1.69 -3.07 0.09; O 1.24 -1.63 -2.86; O 2.74 -2.16 -0.73; O -3.34 -0.43 -1.20"}, "cell 4": {"from_its_crystal_eV": 6.65, "charge_correction_in_that_eV": 0.41, "film's_bonds_changed": {"broken": {"Si–O": 1}}, "neighbours_Å": "O 1.83, O 2.08, Si 2.37", "guest's_Bader_charge_e": 0.57, "cell's_moment_μB": 3.0, "guest's_Hirshfeld_moment_μB": 2.46, "highest_filled_level": {"over_the_film's_valence_edge_eV": 0.3, "share_on_the_guest": 0.83}, "lowest_empty_level": {"over_the_film's_valence_edge_eV": 2.11, "share_on_the_guest": 0.83}, "atoms_within_3.6_Å_of_the_guest_xyz": "O 0.16 0.11 -1.82; O -0.22 -0.33 2.05; Si 1.50 1.80 0.39; O 0.29 -2.71 1.22; O 1.49 1.70 2.04; Si 1.01 -0.90 -2.80; Si 0.34 1.02 2.94; Si -0.24 -1.96 2.54; O 2.14 -1.68 -1.92; O 1.02 3.17 -0.30; O 3.06 1.67 0.01"}}}, "+2": {"mean_from_its_crystal_eV": {"r²SCAN": 8.35, "r²SCAN+rVV10": 8.27, "PBEsol": 8.75}, "mean_from_the_free_atom_eV": {"r²SCAN": 0.26, "r²SCAN+rVV10": -0.29, "PBEsol": -0.72, "HSE06": 0.09, "DD-PBE0": -0.45}, "r²SCAN_lowest_sites": {"cell 1": {"from_its_crystal_eV": 8.63, "charge_correction_in_that_eV": 1.65, "film's_bonds_changed": "none", "neighbours_Å": "O 2.06, O 2.08, O 2.11, O 2.14, O 2.59", "guest's_Bader_charge_e": 1.19, "cell's_moment_μB": 2.0, "guest's_Hirshfeld_moment_μB": 1.74, "highest_filled_level": {"over_the_film's_valence_edge_eV": 0.08, "share_on_the_guest": 0.8}, "lowest_empty_level": {"over_the_film's_valence_edge_eV": 1.39, "share_on_the_guest": 0.79}, "atoms_within_3.6_Å_of_the_guest_xyz": "O -0.06 -1.84 -0.92; O 0.58 -0.32 1.97; O -0.34 1.76 1.11; O -0.33 0.31 -2.09; O -2.44 -0.76 -0.46; Si -0.30 -1.30 -2.51; Si -0.05 1.10 2.65; Si -1.64 2.51 0.31; Si 1.36 -1.84 2.03; O -1.03 2.69 -1.19; Si -0.44 -3.18 0.07; Si -1.27 1.68 -2.43; O -2.08 -1.28 2.15; O 0.30 -2.90 1.47; O -2.96 1.58 0.25; O 2.63 -1.87 1.06; Si -2.79 -1.79 0.77; Si -3.36 0.53 -0.92"}, "cell 2": {"from_its_crystal_eV": 8.26, "charge_correction_in_that_eV": 1.55, "film's_bonds_changed": "none", "neighbours_Å": "O 2.07, O 2.11, O 2.13, O 2.13, O 2.69", "guest's_Bader_charge_e": 1.22, "cell's_moment_μB": 2.0, "guest's_Hirshfeld_moment_μB": 1.75, "highest_filled_level": {"over_the_film's_valence_edge_eV": 0.01, "share_on_the_guest": 0.81}, "lowest_empty_level": {"over_the_film's_valence_edge_eV": 1.36, "share_on_the_guest": 0.78}, "atoms_within_3.6_Å_of_the_guest_xyz": "O -1.96 -0.35 -0.56; O 1.86 0.78 0.62; O -1.17 -0.49 1.70; O 1.15 0.58 -1.69; O 0.79 -2.08 1.52; Si 1.90 1.76 -0.76; Si -2.69 -0.37 1.01; Si -0.21 -1.46 2.66; O 0.88 2.97 -0.61; Si -2.29 -0.53 -2.23; Si 1.48 -0.31 -3.10; O -1.73 0.80 -2.96; Si 3.25 0.17 1.41"}, "cell 3": {"from_its_crystal_eV": 8.02, "charge_correction_in_that_eV": 1.57, "film's_bonds_changed": {"broken": {"Si–O": 1}}, "neighbours_Å": "O 1.86, O 2.08, O 2.12, O 2.19, Si 2.38", "guest's_Bader_charge_e": 0.96, "cell's_moment_μB": 2.0, "guest's_Hirshfeld_moment_μB": 1.5, "highest_filled_level": {"over_the_film's_valence_edge_eV": -0.88, "share_on_the_guest": 0.73}, "lowest_empty_level": {"over_the_film's_valence_edge_eV": 0.56, "share_on_the_guest": 0.71}, "atoms_within_3.6_Å_of_the_guest_xyz": "O -1.15 1.00 -1.07; O 1.78 0.24 -1.04; O -1.86 0.08 1.03; O 0.59 -1.92 0.86; Si 0.52 2.14 0.92; Si -2.63 0.71 -0.34; O -1.28 -1.80 -2.13; O 1.78 2.63 0.00; O 0.94 1.83 2.44; Si 2.37 -1.10 -1.91; Si -0.58 -2.50 1.99; Si 2.29 1.89 -1.32; O -0.90 -1.24 2.95; O -0.67 3.19 0.66; Si -2.01 -0.08 2.72; Si 1.65 -3.06 0.12; O 1.21 -1.63 -2.86; O 2.70 -2.15 -0.71; O -3.34 -0.45 -1.16"}, "cell 4": {"from_its_crystal_eV": 8.49, "charge_correction_in_that_eV": 1.61, "film's_bonds_changed": "none", "neighbours_Å": "O 2.02, O 2.05, O 2.08, O 2.11", "guest's_Bader_charge_e": 1.2, "cell's_moment_μB": 2.0, "guest's_Hirshfeld_moment_μB": 1.69, "highest_filled_level": {"over_the_film's_valence_edge_eV": 0.1, "share_on_the_guest": 0.8}, "lowest_empty_level": {"over_the_film's_valence_edge_eV": 1.66, "share_on_the_guest": 0.77}, "atoms_within_3.6_Å_of_the_guest_xyz": "O -1.60 1.15 -0.47; O 0.27 1.80 0.93; O 1.21 -1.17 1.22; O -0.25 -1.23 -1.70; Si -1.30 2.36 0.66; O -0.50 -2.93 0.26; Si 0.52 -2.71 1.46; Si -0.94 -2.72 -1.28; Si -0.53 -0.30 -3.10; O 0.62 0.83 -3.05; Si 1.82 2.23 1.45; Si 1.75 -0.47 2.69; O 2.36 0.94 2.26; Si -2.75 1.15 -1.71; O -2.00 0.36 -2.89; O 0.41 -0.18 3.53"}}}, "+3": {"mean_from_its_crystal_eV": {"r²SCAN": 11.87, "r²SCAN+rVV10": 11.74, "PBEsol": 11.94}, "mean_from_the_free_atom_eV": {"r²SCAN": 3.78, "r²SCAN+rVV10": 3.17, "PBEsol": 2.47, "HSE06": 3.27, "DD-PBE0": 2.54}, "r²SCAN_lowest_sites": {"cell 1": {"from_its_crystal_eV": 12.4, "charge_correction_in_that_eV": 3.75, "film's_bonds_changed": "none", "neighbours_Å": "O 2.00, O 2.02, O 2.06, O 2.07, O 2.38", "guest's_Bader_charge_e": 1.68, "cell's_moment_μB": 3.0, "guest's_Hirshfeld_moment_μB": 2.42, "lowest_empty_level": {"over_the_film's_valence_edge_eV": -1.15, "share_on_the_guest": 0.78}, "atoms_within_3.6_Å_of_the_guest_xyz": "O 0.03 -1.79 -0.90; O 0.62 -0.30 1.90; O -0.34 1.73 1.07; O -0.24 0.34 -2.03; O -2.27 -0.64 -0.35; Si -0.20 -1.29 -2.52; Si -0.01 1.13 2.65; Si -1.61 2.60 0.28; Si 1.45 -1.84 2.02; O -0.94 2.71 -1.20; O -1.93 -1.26 2.15; Si -0.37 -3.19 0.07; Si -1.19 1.73 -2.45; O 0.36 -2.89 1.46; Si -2.70 -1.77 0.82; O 2.67 -1.82 1.01; O -2.94 1.69 0.19; Si -3.28 0.58 -0.93"}, "cell 2": {"from_its_crystal_eV": 11.74, "charge_correction_in_that_eV": 3.62, "film's_bonds_changed": "none", "neighbours_Å": "O 2.01, O 2.03, O 2.06, O 2.19, O 2.19, O 2.29", "guest's_Bader_charge_e": 1.67, "cell's_moment_μB": 1.0, "guest's_Hirshfeld_moment_μB": 0.8, "highest_filled_level": {"over_the_film's_valence_edge_eV": -1.74, "share_on_the_guest": 0.7}, "lowest_empty_level": {"over_the_film's_valence_edge_eV": -0.53, "share_on_the_guest": 0.72}, "atoms_within_3.6_Å_of_the_guest_xyz": "O 1.66 -1.02 0.49; O -0.32 -1.06 -1.70; O -1.61 1.24 -0.34; O -0.38 -1.48 1.56; O -0.41 1.26 1.74; O 1.13 0.92 -1.76; Si 1.21 -1.41 2.05; Si 0.06 0.19 -2.80; Si -1.95 1.76 1.23; O 1.40 -0.15 2.99; O -1.34 0.98 -2.91; Si -2.16 1.88 -1.83; Si 3.06 -1.48 -0.37; Si 0.53 1.21 3.16; Si -1.03 -2.55 -2.16; O -2.90 -1.63 1.13; Si -1.83 -2.01 2.27; Si 2.85 1.12 -1.79"}, "cell 3": {"from_its_crystal_eV": 12.02, "charge_correction_in_that_eV": 3.5, "film's_bonds_changed": "none", "neighbours_Å": "O 2.03, O 2.05, O 2.06, O 2.06, O 2.10", "guest's_Bader_charge_e": 1.65, "cell's_moment_μB": 1.0, "guest's_Hirshfeld_moment_μB": 0.81, "highest_filled_level": {"over_the_film's_valence_edge_eV": -2.15, "share_on_the_guest": 0.74}, "lowest_empty_level": {"over_the_film's_valence_edge_eV": -0.87, "share_on_the_guest": 0.74}, "atoms_within_3.6_Å_of_the_guest_xyz": "O 0.17 1.39 1.47; O -1.82 -0.88 -0.35; O 0.23 -1.67 -1.17; O -0.91 0.97 -1.57; O 0.71 -0.94 1.74; Si -1.12 -2.45 -0.50; Si 0.45 0.33 2.82; Si -2.28 -0.02 -1.80; O -0.54 -3.04 0.88; Si 0.83 -2.69 1.74; Si 0.42 3.09 1.18; O 1.10 3.26 -0.29; Si -0.35 1.90 -2.92"}, "cell 4": {"from_its_crystal_eV": 11.3, "charge_correction_in_that_eV": 3.25, "film's_bonds_changed": {"broken": {"Si–O": 1}, "made": {"Si–O": 1}}, "neighbours_Å": "O 1.88, O 2.05, O 2.08, O 2.08", "guest's_Bader_charge_e": 1.62, "cell's_moment_μB": 3.0, "guest's_Hirshfeld_moment_μB": 2.32, "highest_filled_level": {"over_the_film's_valence_edge_eV": -1.42, "share_on_the_guest": 0.77}, "lowest_empty_level": {"over_the_film's_valence_edge_eV": -0.12, "share_on_the_guest": 0.67}, "atoms_within_3.6_Å_of_the_guest_xyz": "O 1.07 -0.92 1.24; O 1.00 1.77 -0.27; O -1.05 0.68 -1.66; O -1.09 -1.72 0.46; Si 0.21 -2.33 1.39; O 1.18 -0.01 -2.53; O -2.07 0.12 1.92; Si -2.57 -1.03 0.91; Si -0.04 3.10 0.06; Si -0.05 0.93 -3.00; Si 2.71 1.62 -0.28; O 3.07 0.12 -0.81; O -3.14 -0.36 -0.44; O -1.61 2.76 -0.13; Si -2.59 -0.02 -1.90; Si 2.73 -0.37 -2.31"}}}}, "doubts": ["Some of these results are doubtful; see the notes after them."], "notes_on_the_results": {"doubts": ["At charge 0, the cells' sites rank quite differently in DD-PBE0 than in r²SCAN, so the mean there is probably too high, and its levels unsure.", "At charge +2, the cells' sites rank quite differently in DD-PBE0 than in r²SCAN, so the mean there is probably too high, and its levels unsure."]}, "run_times": ["the guest's starting places, by geometry alone, 4 runs: 10 to 16 s each on 4 vCPUs (AMD EPYC 9755).", "relaxations with a learned potential, and not DFT, 40 runs (109 atoms): 5 to 24 s each on one shared H100.", "relaxations at each charge, in r²SCAN at the searches' cutoff, in our DFT code, 4 runs (109 atoms): 269 to 341 s each on one H100.", "single points in r²SCAN, then r²SCAN+rVV10, then PBEsol, with the search for lower states, in our DFT code, 24 runs (108 to 109 atoms): 39 to 622 s each on 8 vCPUs (AMD EPYC, AMD EPYC 9755).", "single points in HSE06, then DD-PBE0, with the search for lower states, in our DFT code, 4 runs (108 atoms): 13 to 14 s each on one H200.", "single points in HSE06, then DD-PBE0, with the search for lower states, in our DFT code, 17 runs (109 atoms): 30 to 65 s each on one H100.", "relaxations of the film with the guest taken out, in r²SCAN at the searches' cutoff, in our DFT code, 4 runs (108 atoms): 320 to 474 s each on 4 vCPUs (AMD EPYC 9755).", "relaxations at each charge, in r²SCAN at the searches' cutoff, in our DFT code, 2 runs (109 atoms): 1,907 to 1,915 s each on 4 vCPUs (AMD EPYC 9755).", "single points in HSE06, then DD-PBE0, with the search for lower states, in our DFT code, 3 runs (109 atoms): 1,239 to 2,152 s each on 16 vCPUs (AMD EPYC 9755, Intel Xeon 6975P-C).", "the free atom in r²SCAN, in our DFT code (1 atoms): 30 s on 8 vCPUs (AMD EPYC).", "the free atom in r²SCAN+rVV10, in our DFT code (1 atoms): 38 s on 8 vCPUs (AMD EPYC).", "the free atom in PBEsol, in our DFT code (1 atoms): 22 s on 8 vCPUs (AMD EPYC).", "the free atom in HSE06, in our DFT code (1 atoms): 49 s on 8 vCPUs (AMD EPYC).", "the free atom in DD-PBE0, in our DFT code (1 atoms): 134 s on 8 vCPUs (AMD EPYC 9755).", "the guest's own crystal, relaxed in r²SCAN, in our DFT code (2 atoms): 19 s on 8 vCPUs (AMD EPYC).", "the guest's own crystal, relaxed in r²SCAN+rVV10, in our DFT code (2 atoms): 22 s on 8 vCPUs (AMD EPYC).", "the guest's own crystal, relaxed in PBEsol, in our DFT code (2 atoms): 13 s on 8 vCPUs (AMD EPYC)."]}